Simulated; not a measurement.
{"subject": "Segregation of B as an interstitial to the (131) twin boundary of TiSi2 (C54)", "series": ["Guests as interstitials at the (131) twin boundary of TiSi2 (C54), in which the guest changes", "B as an interstitial at the grain boundaries of TiSi2 (C54), in which the boundary changes"], "method": "Plane-wave PAW r²SCAN, at a cutoff of 360 eV, with no spin–orbit coupling, zero-point energy or entropy. The periodic cell has 144 sites and one guest for every 0.73 nm² of the boundary, 8.3 Å from its images. Its size is fixed, and its second boundary, whose atoms are held, is 13.7 Å away. The learned potential PET-MAD proposed forms at the boundary from 66 starts. r²SCAN relaxed 6 of those forms, mostly the likeliest to be lowest. The perfect crystal, in a cell of 96 sites, was searched likewise. Throughout, the perfect crystal included, the guest is an added atom. It may prefer another sort of site, which isn't compared here. A guest beside a vacancy wasn't tried, and a large one may lie lower there. Relaxations ran to 0.015 eV/Å, looser than the program's default, on 5 k-points with a Gaussian smearing of 0.25 eV. Each energy is a single point on 27 k-points, at a smearing of 0.15 eV, with a search for lower electronic states, extrapolated to no smearing. In those the program solves a few k-points and interpolates to the rest, which isn't its default, and the search's trials take a coarser mesh. The other cells' meshes are about as dense. The other methods are such single points on r²SCAN's lowest structures, scaled to their own volume of TiSi2: PBEsol (330 eV, lengths × 0.996) and RPBE (330 eV, lengths × 1.0114). Neighbours are an element's atoms up to 1.25 times as far as its nearest. A segregation energy is a form's energy less that of the guest's lowest form in the perfect crystal, so a negative one means that the boundary binds it. Whether the guest would dissolve or precipitate isn't tested.", "known_errors": "In our tests on 6 cases in conducting compounds, twice the area moved the lowest segregation energy by 0.03 eV on average (3% of the mean size, and at most 0.05 eV), and the change in the work of separation by 0.02 eV on average (2% of the mean size, and at most 0.03 eV). Harder searches on other potentials found a form over 0.05 eV lower, in the bulk or at the boundary, in 1 of 20 random cases, and on the faces in 1 of 20. The wider cells were of NiAl, RuAl and TiN, the searches were in those, ZrN and TaN, and neither had a silicide or an antisite. An added guest in a conducting compound has many forms. ", "lab_check": "Too few measurements could be compared to pass or fail our segregation energies in conducting compounds. Against the only one, a loosely measured free energy in NiAl, r²SCAN bound the guest too strongly, by 438% of the measured size.", "clean_boundary": {"method": "r²SCAN", "crystal": "C54", "disorientation_deg": 66.71, "energy_J_m2": 0.543, "excess_volume_A": -0.03, "work_of_separation_J_m2": 3.09, "roomiest_hole_radius_A": 1.89, "roomiest_hole_radius_in_the_bulk_A": 1.74, "repeat_in_coincidence_cells": 1, "found_by": "A search of 1,175 trials on interatomic potentials, ranked by the learned PET-MAD, varied the grains' slide, the boundary's number of atoms and its repeat, at the crystal's composition. r²SCAN relaxed the lowest candidates, and this is the lowest of those that ended soundly, or the simplest that ties with it."}, "in_the_perfect_crystal": [{"form": "interstitial", "r²SCAN": {"nearest_site_of_the_clean_cell_A": 1.68, "guest_to_neighbours_A": {"Si": [2.0, 2.0, 2.03, 2.03], "Ti": [2.49, 2.49, 2.62, 2.62, 3.06]}, "guest_Voronoi_volume_A3": 9.4, "largest_move_of_the_host_A": 0.32, "guest_Bader_charge_e": -2.35}}], "at_the_boundary": [{"form": "interstitial, 0.8 Å from the plane", "such_places_per_nm2": 2.74, "r²SCAN": {"nearest_site_of_the_clean_cell_A": 1.41, "guest_to_neighbours_A": {"Si": [1.91, 1.95, 1.99], "Ti": [2.28, 2.42, 2.46, 2.59, 2.77]}, "guest_Voronoi_volume_A3": 9.7, "largest_move_of_the_host_A": 0.52, "guest_Bader_charge_e": -2.49, "segregation_energy_eV": -0.32}}, {"form": "interstitial, on the plane", "such_places_per_nm2": 2.74, "r²SCAN": {"nearest_site_of_the_clean_cell_A": 1.52, "guest_to_neighbours_A": {"Si": [1.97, 2.02, 2.16, 2.18, 2.45], "Ti": [2.23, 2.36, 2.64]}, "guest_Voronoi_volume_A3": 9.2, "largest_move_of_the_host_A": 0.5, "guest_Bader_charge_e": -2.02, "segregation_energy_eV": 0.06}}, {"form": "interstitial, 1.5 Å from the plane", "such_places_per_nm2": 2.74, "r²SCAN": {"nearest_site_of_the_clean_cell_A": 1.67, "guest_to_neighbours_A": {"Si": [1.99, 2.0, 2.03, 2.04], "Ti": [2.32, 2.43, 2.85]}, "guest_Voronoi_volume_A3": 9.9, "largest_move_of_the_host_A": 0.57, "guest_Bader_charge_e": -2.38, "segregation_energy_eV": 0.24}}, {"form": "interstitial, 3.6 Å from the plane", "such_places_per_nm2": 2.74, "r²SCAN": {"nearest_site_of_the_clean_cell_A": 1.7, "guest_to_neighbours_A": {"Si": [2.0, 2.0, 2.0, 2.01], "Ti": [2.48, 2.49, 2.55, 2.6]}, "guest_Voronoi_volume_A3": 9.2, "largest_move_of_the_host_A": 0.31, "guest_Bader_charge_e": -2.43, "segregation_energy_eV": 0.33}}, {"form": "interstitial, 1.8 Å from the plane", "such_places_per_nm2": 2.74, "r²SCAN": {"nearest_site_of_the_clean_cell_A": 1.49, "guest_to_neighbours_A": {"Si": [1.99, 2.03, 2.07, 2.08], "Ti": [2.45, 2.47, 2.53, 2.78, 2.86]}, "guest_Voronoi_volume_A3": 9.6, "largest_move_of_the_host_A": 0.67, "guest_Bader_charge_e": -2.19, "segregation_energy_eV": 0.42}}], "lowest_form": {"segregation_energy_eV": {"r²SCAN": -0.32, "PBEsol": -0.28, "RPBE": -0.31}, "agreement": "The methods agree on the sign. In r²SCAN, PBEsol and RPBE the boundary binds the guest. They span 0.04 eV, or 12% of the largest."}, "cohesion": {"method": "The cell is parted at the weakest cut that was found for the clean boundary (others may be as weak) by 13 Å of vacuum, with a dipole correction, and relaxed. The change in the work of separation is the guest's energy on the faces less that in its lowest form at the boundary (Rice and Wang's measure), so a positive one strengthens it and a negative one embrittles it. This is ideal brittle parting, with no plasticity, and it matters only as far as the guest gathers there. r²SCAN relaxed 6 of the potential's forms on the faces.", "lab_check": "Too few measurements could be compared to pass or fail our changes to cohesion in conducting compounds. r²SCAN had the right sign for 0 of 2 guests that mechanical tests find to strengthen NiAl's boundaries, or for 2 of 2 with the guest left where the cut finds it. No other compound was checked.", "with_the_guest_in_its_lowest_form_on_or_just_under_either_face": {"form": "added, 0.9 Å beneath the outermost plane of a face that ends in Si and Ti", "r²SCAN": {"guest_to_neighbours_A": {"Si": [2.07, 2.08, 2.09, 2.24], "Ti": [2.39, 2.4, 2.44, 2.62]}, "guest_Voronoi_volume_A3": 10.2, "largest_move_of_the_host_A": 0.99, "guest_Bader_charge_e": -1.83, "change_in_work_function_eV": -0.08, "segregation_energy_eV": -0.75}, "change_in_work_of_separation_eV_per_guest": {"r²SCAN": -0.43, "PBEsol": -0.42, "RPBE": -0.4}, "at_this_coverage": {"r²SCAN": {"J_m2": -0.09, "percent_of_the_clean_work": -3.0}}, "agreement": "The methods agree on the sign. In r²SCAN, PBEsol and RPBE it lowers the work of separation of the boundary. They span 0.03 eV, or 7% of the largest."}, "with_the_guest_left_where_that_cut_finds_it": {"form": "added, 0.7 Å beyond the outermost plane of a face that ends in Si and Ti", "r²SCAN": {"guest_to_neighbours_A": {"Si": [1.91, 1.96], "Ti": [2.24, 2.52]}, "largest_move_of_the_host_A": 0.39, "guest_Bader_charge_e": -1.91, "change_in_work_function_eV": 0.3, "segregation_energy_eV": 0.29}, "change_in_work_of_separation_eV_per_guest": {"r²SCAN": 0.6, "PBEsol": 0.61, "RPBE": 0.53}, "at_this_coverage": {"r²SCAN": {"J_m2": 0.13, "percent_of_the_clean_work": 4.3}}, "agreement": "The methods agree on the sign. In r²SCAN, PBEsol and RPBE it raises the work of this parting, which isn't the easiest. They span 0.08 eV, or 13% of the largest."}}, "structure": {"about": "The lowest form at the boundary, relaxed in r²SCAN, in Å, from the guest outwards. The boundary is normal to z.", "cell": [[6.264, 7.484, 0.0], [-3.506, 7.484, 0.0], [0.0, 0.0, 27.433]], "atoms": "B 0.00 0.00 0.00; Si 0.11 1.22 -1.47; Si 1.27 -0.20 1.47; Si -1.18 -1.44 -0.70; Ti -1.24 -0.69 1.79; Ti 1.31 -1.71 -1.09; Ti 0.08 2.18 1.14; Ti -2.27 1.11 -0.56; Ti 2.48 1.09 -0.58; Si -2.35 1.78 1.91; Si 0.10 -0.74 -3.45; Si -0.09 -3.11 1.72; Si 0.04 0.69 3.57; Si 2.56 1.83 1.88; Si -1.08 3.39 -0.97; Si -2.33 -0.38 -2.89; Si 1.41 3.49 -0.70; Si 2.53 -0.37 -2.92; Si -3.71 -0.18 1.17; Si 2.40 -2.85 1.23; Si -2.49 -2.87 1.21; Si 3.76 -1.23 -0.77; Si 1.46 2.22 -3.05; Si 0.03 -3.99 -0.66; Ti -1.06 1.75 -3.52; Ti 1.24 -1.81 3.44; Ti -3.59 -1.73 -1.08; Ti 3.69 -0.69 1.76; Ti -1.13 -2.88 -2.81; Si -2.40 0.35 4.02; Si 2.51 0.36 4.01; Si -1.20 -2.19 4.09; Si -1.07 3.24 3.43; Si 1.30 4.40 1.66; Si 1.31 -3.26 -3.47; Si -2.45 -4.23 -1.02; Ti 1.36 2.81 4.01; Ti -3.64 -1.79 3.39; Ti 1.40 0.61 -5.18; Ti 0.23 4.63 -2.82; Ti 3.86 1.75 -3.46; Ti -1.29 -5.27 1.17; Si 0.07 -0.80 5.75; Si -1.04 0.21 -5.79; Si -2.30 -1.85 -5.13; Si -2.46 -4.25 3.46; Si 2.58 -1.86 -5.13; Si 0.03 -5.35 -2.84; Si 0.22 3.11 -5.24; Ti -1.10 1.68 5.76; Si 2.70 4.29 -3.45; Ti 0.14 -2.25 -5.72; Ti -0.02 -4.67 4.01; Ti -3.48 0.62 -5.14; Si 1.34 1.29 6.35; Si 0.19 5.29 4.07; Si -2.22 2.77 -5.71; Si 1.23 -3.33 5.79; Ti -2.37 -1.19 6.32; Si 2.69 2.76 -5.69; Si -1.14 -4.38 -5.18; Si -1.25 -6.68 -1.13; Ti 2.52 -1.19 6.31; Si 3.85 0.22 -5.77; Ti 3.78 1.67 5.76; Si 0.17 3.82 6.28; Si -1.21 -3.67 6.29; Si -3.54 1.29 6.35; Si 2.61 4.16 5.79; Si 0.24 1.62 -7.42; Si 1.41 -0.92 -7.48; Si 1.48 6.76 -3.42; Si -1.32 -6.80 3.51; Ti 1.52 5.24 -5.72; Si -1.02 -1.25 -7.98; Si -1.11 0.16 8.07; Si -3.47 -0.91 -7.47; Ti 0.06 -2.32 8.04; Ti -2.20 1.23 -8.00; Ti -2.31 -3.38 -7.44; Ti 2.69 1.23 -7.98; Ti -0.94 4.10 -7.45; Si 1.34 -0.19 8.57; Si -2.27 2.69 7.99; Si 2.61 2.70 7.98; Si 0.13 -3.78 -8.02; Ti 0.17 2.30 8.60; Si 3.78 0.16 8.06; Si 1.46 6.68 5.74; Si 1.51 3.71 -8.02; Si -3.55 -0.19 8.57; Si -2.38 -2.71 8.63; Si 2.50 -2.71 8.63; Si -1.13 -5.87 -7.40; Ti 1.44 5.17 8.03; Ti 0.24 0.09 -9.74; Si 1.40 -2.40 -9.68; Si -0.91 2.55 -9.75; Ti -1.21 -5.19 8.60; Si 0.36 6.24 -7.96; Si -1.12 -1.32 10.30; Si -2.21 -0.34 -10.31; Si -3.49 -2.40 -9.68; Si 1.54 2.21 -10.24; Ti -2.28 1.17 10.29; Si 2.67 -0.34 -10.30; Ti 2.61 1.17 10.29; Ti -1.04 -2.80 -10.35; Ti -4.65 0.09 -9.74; Si 0.16 0.78 10.88; Si 0.08 -3.83 10.33; Si 3.77 -1.32 10.29; Si 1.46 3.65 10.32; Ti 1.33 -1.69 10.91; Si -2.29 -4.94 -9.74; Si -0.98 3.30 10.81; Ti 0.34 4.69 -10.35; Si 0.16 -5.27 -10.24; Ti -3.56 -1.69 10.91; Si -2.36 -4.19 10.82; Si -0.96 1.10 -11.84; Si 0.30 -1.52 -12.04; Si 3.93 1.10 -11.84; Ti 1.50 0.68 -12.55; Ti 1.46 -3.90 -12.00; Si -2.19 -1.71 -12.52; Si -1.22 -6.70 10.88; Si 1.43 2.09 12.58; Ti 2.84 3.58 -12.00; Si 2.70 -1.71 -12.52; Si -2.28 -0.40 12.71; Si 0.43 3.06 -12.56; Si 2.61 -0.40 12.71; Ti -3.38 0.68 -12.55; Ti -1.17 -2.86 12.66; Si 0.14 -0.60 13.04; Ti -1.00 1.77 13.12; Si -0.94 -4.42 -12.56; Si 1.26 -3.34 12.93; Ti 0.21 4.62 12.66; Si 1.68 5.97 -12.04; Si 0.05 -5.40 12.58; Ti 3.89 1.77 13.12; Si 2.64 4.15 12.93; Si 1.51 6.88 13.04"}, "run_times": ["relaxations with the learned potential PET-MAD, which propose the guest's sites, 4 runs (96 to 144 atoms): 104 to 287 s each on 16 vCPUs (AMD EPYC, Intel Xeon).", "r²SCAN relaxation, 23 runs (96 to 145 atoms): 70 to 714 s each on 8 vCPUs (AMD EPYC, Intel Xeon).", "r²SCAN single point, with a search for lower electronic states, in the DFT code, 2 runs (96 to 97 atoms): 284 to 350 s each on 8 vCPUs (AMD EPYC).", "PBEsol stresses of the perfect crystal, for its lattice, in the DFT code (6 atoms): 76 s on 16 vCPUs (AMD EPYC).", "PBEsol single point, with a search for lower electronic states, in the DFT code, 2 runs (96 to 97 atoms): 130 to 220 s each on 8 vCPUs (AMD EPYC).", "RPBE stresses of the perfect crystal, for its lattice, in the DFT code (6 atoms): 59 s on 16 vCPUs (AMD EPYC).", "RPBE single point, with a search for lower electronic states, in the DFT code, 2 runs (96 to 97 atoms): 139 to 164 s each on 8 vCPUs (AMD EPYC, Intel Xeon).", "r²SCAN single point, with a search for lower electronic states, in the DFT code, 3 runs (144 to 145 atoms): 28 to 53 s each on one H200.", "r²SCAN single point, with a search for lower electronic states, in the DFT code, 6 runs (145 atoms): 406 to 1,483 s each on 16 vCPUs (AMD EPYC, Intel Xeon).", "PBEsol single point, with a search for lower electronic states, in the DFT code (145 atoms): 243 s on 16 vCPUs (AMD EPYC).", "PBEsol single point, with a search for lower electronic states, in the DFT code, 2 runs (144 to 145 atoms): 16 to 33 s each on one H200.", "RPBE single point, with a search for lower electronic states, in the DFT code (145 atoms): 242 s on 16 vCPUs (AMD EPYC).", "RPBE single point, with a search for lower electronic states, in the DFT code, 3 runs (144 to 145 atoms): 17 to 21 s each on one H200.", "PBEsol single point, with a search for lower electronic states, in the DFT code, 2 runs (144 to 145 atoms): 23 to 26 s each on one H100.", "RPBE single point, with a search for lower electronic states, in the DFT code (145 atoms): 34 s on one H100."]}